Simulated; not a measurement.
{"formula": "Ba2SnS4", "space_group": "P2_1/c", "property": "Seebeck coefficient against doping and temperature", "of": {"carriers": "holes"}, "method": {"name": "Boltzmann equation at a constant relaxation time, on r²SCAN's bands with spin–orbit coupling and without rVV10", "program": "The DFT code and BoltzTraP2 26.3.1", "known_error": "In our only tests with gaps over 1 eV in r²SCAN, on three oxides and TiCoSb, whose gaps reach 2.2 eV, it fell short of all 14 measured coefficients, typically by a third. Our checks add no k-points between the lines that a note describes, so a value can occasionally be off by several times what they show, above all where many bands cross near an edge, as in a supercell."}, "notes": ["Each mass is that of one parabolic band with as many holes and the same conductivity or Seebeck coefficient.", "The values without an axis are for grains of all orientations side by side. In so low a symmetry the axes are the conductivity's principal ones, which are found anew at each doping and temperature.", "While one sign of carrier conducts, the coefficient depends on how the relaxation time changes with energy, and not on its length. The second set of values has scattering in proportion to the density of states, which in doped crystals missed measurements by more, nearly always falling short, and sometimes had the wrong sign.", "The highest power factor is sought among the dopings of 10¹⁷ to 10²¹ per cm³ that give the coefficient the carriers' own sign, and leave the Fermi level within 0.5 eV of the gap.", "Doping only moves the Fermi level in the static crystal's bands, which is crude at 10²¹ per cm³. Phonon drag and polarons are left out, and whether the crystal can be so doped or so heated isn't calculated.", "The remaining notes are on the crystal's structure and ground state.", "The gap in r²SCAN+rVV10 is typically 20 to 30% too narrow, by our tests."], "structure": {"cell": {"a": 8.543, "b": 8.488, "c": 11.998, "beta": 112.59}, "sites": [["Ba", "4e", 0.0434, 0.2018, 0.3519], ["Ba", "4e", 0.4289, 0.1264, 0.1653], ["Sn", "4e", 0.2991, 0.6871, 0.9901], ["S", "4e", 0.0885, 0.6142, 0.4422], ["S", "4e", 0.2425, 0.0167, 0.6089], ["S", "4e", 0.2711, 0.5979, 0.7944], ["S", "4e", 0.4291, 0.1931, 0.9026]], "relaxed_in": "r²SCAN+rVV10", "starting_structure": "a calculated one from the Materials Project"}, "values": {"net_doping_per_cm3": [1e+18, 1e+19, 1e+20, 1e+21], "seebeck_coefficient_microvolt_per_K": {"300 K": [683, 484, 288, 91], "600 K": [723, 524, 325, 118], "900 K": [742, 544, 344, 139]}, "seebeck_coefficient_with_scattering_by_density_of_states_microvolt_per_K": {"300 K": [611, 414, 226, 78], "600 K": [711, 513, 316, 132], "900 K": [754, 556, 358, 165]}, "seebeck_coefficient_by_axis_microvolt_per_K": {"best conducting": {"300 K": [691, 493, 295, 94], "600 K": [724, 525, 326, 116], "900 K": [739, 541, 342, 134]}, "second": {"300 K": [674, 476, 280, 87], "600 K": [719, 521, 322, 116], "900 K": [738, 540, 341, 135]}, "third": {"300 K": [672, 474, 279, 93], "600 K": [730, 531, 333, 134], "900 K": [766, 568, 370, 174]}}, "conductivity_over_relaxation_time_1e18_per_ohm_m_s": {"300 K": [0.0071, 0.071, 0.69, 5.3], "600 K": [0.0045, 0.045, 0.44, 3.6], "900 K": [0.0033, 0.033, 0.32, 2.7]}, "conductivity_over_relaxation_time_by_axis_1e18_per_ohm_m_s": {"best conducting": {"300 K": [0.011, 0.11, 1.1, 8.7], "600 K": [0.0073, 0.072, 0.71, 5.8], "900 K": [0.0053, 0.053, 0.52, 4.3]}, "second": {"300 K": [0.0081, 0.08, 0.77, 5.6], "600 K": [0.0049, 0.049, 0.48, 3.8], "900 K": [0.0035, 0.035, 0.34, 2.9]}, "third": {"300 K": [0.0022, 0.022, 0.21, 1.5], "600 K": [0.0014, 0.014, 0.13, 1.1], "900 K": [0.0011, 0.011, 0.11, 0.93]}}, "fermi_level_below_the_valence_band_top_eV": {"300 K": [-0.14, -0.08, -0.02, 0.06], "600 K": [-0.35, -0.23, -0.11, 0.03], "900 K": [-0.56, -0.38, -0.2, 0.0]}, "conductivity_mass_in_electron_masses": {"300 K": [4.0, 4.0, 4.1, 5.3], "600 K": [6.2, 6.3, 6.4, 7.9], "900 K": [8.6, 8.6, 8.7, 10]}, "seebeck_mass_in_electron_masses": {"300 K": [4.3, 4.3, 4.3, 3.2], "600 K": [3.0, 2.9, 2.9, 2.2], "900 K": [2.3, 2.3, 2.2, 1.8]}, "highest_power_factor_over_relaxation_time_1e10_W_per_m_K2_s": {"300 K": 7.4, "600 K": 6.8, "900 K": 6.1}, "doping_at_that_power_factor_per_cm3": {"300 K": 3e+20, "600 K": 4e+20, "900 K": 5e+20}, "seebeck_coefficient_at_that_power_factor_microvolt_per_K": {"300 K": 187, "600 K": 200, "900 K": 202}, "gap_of_these_bands_eV": 2.45}, "ground_state": {"method": "r²SCAN+rVV10", "program": "dft", "energy_above_hull_meV_per_atom": 0, "magnetic_order": "none"}, "notes_on_the_results": {"notes": ["The bands have a gap of 2.45 eV, against a gap of 2.46 eV without spin–orbit coupling.", "Within 0.3 eV of their top, the valence bands have maxima at Γ (one valley), at the zone-boundary point k = (0, 0, 0.5) (one valley, 0.03 eV lower), at the zone-boundary point k = (0.5, 0.5, −0.5) (one valley, 0.10 eV lower) and at Γ (one valley, 0.26 eV lower). Here k is in the reciprocal axes of the conventional cell. Valleys with a barrier of under 15 meV between them count as one. Where two bands cross, the interpolation can make the crossing look like a valley.", "The sums count the calculated bands' states within 1.2 eV of the band edges, with BoltzTraP2's limit on the Fermi function's argument (fd._FD_XMAX) set to 60. For the second set, our script finds the mean squared velocity at each energy in bins of 0.005 meV, on up to eight randomly shifted k-meshes.", "BoltzTraP2 interpolated the bands from 520 k-points that symmetry leaves distinct, and misses further points near the edges by about 1 meV. The crystal's lattice planes lie up to 11.1 Å apart, so each k-point near a band edge was put on a line of 16 across the zone, at right angles to those planes. As a check, the sums were repeated with lines of half as many, and with a Fourier series that is smoother from one line to the next, each time with other random shifts. That changes the given tables of Seebeck coefficients and conductivities by 2% or less, with a coefficient's size taken as at least 86 μV/K and at most 500."]}, "run_times": {"this_property": ["r²SCAN single point (28 atoms, 12 k-points): 16 s on 4 vCPUs (AMD EPYC).", "r²SCAN single point (28 atoms, 60 k-points): 17 s on 16 vCPUs (AMD EPYC).", "r²SCAN single point with band energies, 2 runs (28 atoms, 12 k-points): 10 s (bands at 5 k-points) and 21 s (bands at 59 k-points) on 16 vCPUs (AMD EPYC).", "r²SCAN+SOC single point with band energies, 3 runs (28 atoms, 12 k-points): from 30 s (bands at 22 k-points) to 2.1 min (bands at 80 k-points) on 16 vCPUs (AMD EPYC), summing to 3.6 min.", "r²SCAN+SOC single point with band energies, 3 runs (28 atoms, 12 k-points): from 3.0 min (bands at 140 k-points) to 14 min (bands at 141 k-points) on 16 vCPUs (Intel Xeon), summing to 25 min.", "BoltzTraP2, band interpolation and Boltzmann transport, 3 runs (28 atoms, 23 bands): from 13 s (262 irreducible k-points) to 19 s (520 irreducible k-points) on 4 vCPUs (AMD EPYC), summing to 49 s.", "BoltzTraP2, band interpolation and search for valleys (28 atoms, 23 bands, 105 irreducible k-points): 2 s on 4 vCPUs (Intel Xeon).", "Together these used 8.0 vCPU-hours."]}}